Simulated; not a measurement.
{"formula": "Fe2Ni3", "space_group": "C2/m", "property": "Bader charges", "method": {"name": "r²SCAN, with Bader's analysis of the density", "program": "our DFT code", "known_error": "In our tests on over 100 crystals, our DFT code's and VASP's mean charges of an element differed by 0.01 e in the median, and by about 0.3 e at most, in perchlorates, where our DFT code's match a calculation with all the electrons."}, "notes": ["A Bader charge is not an oxidation state: in a salt it's usually smaller, and in an alloy it also counts how the atoms share the space.", "Our own script averages the atoms' charges, and gives any maximum of the density on a bond between two like atoms of a non-metal or metalloid to those atoms.", "Electrons between the atoms, as in an electride, count as an atom's unless the density has a maximum there.", "The remaining notes are on the crystal's structure and ground state.", "r²SCAN puts the magnetic metals Cr, Fe and Co too low in energy beside many of their compounds, so one that has been made can seem unstable, most of all where that element is among its competing phases.", "r²SCAN can give a metal moments that are too large, or that the real one lacks, and can choose the wrong order."], "values": {"mean_charges_e": {"Fe": 0.37, "Ni": -0.25}, "mean_basin_volumes_Å3": {"Fe": 10.6, "Ni": 11.4}}, "structure": {"cell": {"a": 7.859, "b": 3.513, "c": 5.565, "beta": 133.83}, "sites": [["Fe", "4i", 0.4081, 0, 0.2034], ["Ni", "2a", 0, 0, 0], ["Ni", "4i", 0.1996, 0, 0.6023]], "relaxed_in": "r²SCAN", "starting_structure": "a calculated one from the Alexandria database"}, "ground_state": {"method": "r²SCAN", "program": "our DFT code", "energy_above_hull_meV_per_atom": 41, "magnetic_order": "ferromagnetic"}, "run_times": {"this_property": ["Our DFT code, r²SCAN single point with Bader charges (5 atoms, 1,620 k-points, spin-polarised): 41 s on 16 vCPUs (AMD EPYC)."]}}